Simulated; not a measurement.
{"formula": "NiMnSe2", "space_group": "P-3m1", "property": "phonon spectrum", "method": {"name": "harmonic phonons by finite displacements in r²SCAN", "program": "The DFT code for the forces and phonopy 4.13 for the interpolation, with our own scripts for the force constants and sums", "known_error": "In our tests of r²SCAN on magnetic insulators, mostly with a U, the highest optical frequency at Γ, without any longitudinal shift, was typically 1% from the measured one and at worst 35% (17 crystals), and the entropy, which lacks the spins' part, up to 22% too low (4)."}, "notes": ["The force constants are from frozen waves at 4 distinct wavevectors, on a superlattice that is at least 7 Å across.", "The LO–TO splitting is from Born charges and ε∞ found by perturbation theory with PBEsol+U, on the crystal as relaxed in PBEsol+U, with a U of 3.9 eV on Mn and 6.2 eV on Ni, so the longitudinal modes and the highest frequency are less sure than the rest.", "The optical frequencies at Γ are without the shift of the longitudinal modes.", "On a superlattice under 10 Å across the displacements may be off by 5% or more, since it has few of the long waves on which they rest.", "The sums over the modes are given whether or not the crystal survives to each temperature, and leave out anharmonicity, thermal expansion and the spins' part.", "The forces are those of its calculated ferrimagnetic order at 0 K.", "An instability between the calculated wavevectors could be missed, as could a weak one to a uniform strain.", "The Debye temperature is that of a Debye spectrum with the same mean frequency, and can lie far from the usual one, which rests on the sound waves.", "The dispersion's lines are in the reciprocal axes of the conventional cell, and run from Γ up to the wave that doubles the primitive cell. A point with * is interpolated, which is least sure for the lowest branches, and can make a real mode imaginary. At ζ = 0 the longitudinal modes have their shift for that direction. On a superlattice under 10 Å across, a low mode with * can be off by half or more, as one was in our test of HfVGe.", "The remaining notes are on the crystal's structure and ground state.", "r²SCAN's large moments can open a gap in a chalcogenide or pnictide of Fe, Co or Ni that is really a metal, as FeSe is, though a real gap may also be over twice as wide.", "r²SCAN can choose the wrong magnetic order, or give one to a crystal that really has none."], "structure": {"cell": {"a": 3.727, "c": 5.924}, "sites": [["Ni", "1a", 0, 0, 0], ["Mn", "1b", 0, 0, 0.5], ["Se", "2d", "1/3", "2/3", 0.2335]], "relaxed_in": "r²SCAN", "starting_structure": "a calculated one from the Alexandria database"}, "values": {"has_imaginary_modes": false, "highest_frequency_cm-1": 232, "optical_frequencies_at_gamma_cm-1": [110, 110, 144, 144, 164, 176, 176, 185, 211], "highest_longitudinal_frequency_at_gamma_cm-1": 232, "frequencies_at_zone_boundary_cm-1": {"A": [61, 61, 70, 70, 117, 127, 157, 157, 179, 179, 185, 230], "M": [85, 98, 118, 126, 126, 135, 136, 171, 186, 186, 187, 216], "L": [96, 99, 105, 114, 128, 149, 155, 167, 175, 188, 197, 202]}, "dispersion_cm-1": {"(ζ, 0, 0)": {"ζ = 0": [0, 0, 0, 110, 114, 144, 144, 164, 176, 185, 211, 215], "ζ = 1/8*": [29, 29, 57, 114, 118, 144, 144, 163, 178, 182, 209, 216], "ζ = 1/4*": [55, 58, 109, 120, 124, 140, 141, 158, 176, 181, 205, 216], "ζ = 3/8*": [76, 84, 119, 125, 134, 137, 142, 154, 175, 185, 202, 215], "ζ = 1/2": [85, 98, 118, 126, 126, 135, 136, 171, 186, 186, 187, 216]}, "(ζ, ζ, 0)": {"ζ = 0": [0, 0, 0, 110, 114, 144, 144, 164, 176, 185, 211, 215], "ζ = 1/6*": [62, 73, 117, 119, 126, 135, 149, 155, 173, 182, 206, 212], "ζ = 1/4*": [91, 101, 111, 120, 136, 151, 153, 160, 170, 184, 197, 206], "ζ = 1/3*": [94, 111, 111, 118, 150, 150, 161, 161, 180, 180, 181, 203], "ζ = 1/2": [85, 98, 118, 126, 126, 135, 136, 171, 186, 186, 187, 216]}, "(0, 0, ζ)": {"ζ = 0": [0, 0, 0, 110, 110, 144, 144, 176, 176, 184, 185, 232], "ζ = 1/8*": [17, 17, 32, 106, 106, 147, 147, 177, 177, 178, 186, 232], "ζ = 1/4*": [33, 33, 63, 95, 95, 152, 152, 165, 177, 177, 186, 231], "ζ = 3/8*": [49, 49, 81, 81, 93, 147, 156, 156, 178, 178, 185, 230], "ζ = 1/2": [61, 61, 70, 70, 117, 127, 157, 157, 179, 179, 185, 230]}}, "density_of_states": {"bin_width_cm-1": 20, "percent_of_modes": [0, 1, 2, 4, 10, 13, 13, 14, 18, 15, 8, 0]}, "mean_frequency_cm-1": 144, "mean_frequency_by_element_cm-1": {"Ni": 148, "Mn": 140, "Se": 145}, "debye_temperature_of_the_mean_frequency_K": 277, "widest_gap_cm-1": 0, "zero_point_energy_meV_per_atom": 26.8, "vibrational_free_energy_meV_per_atom": {"50 K": 26, "100 K": 22, "200 K": 2, "298 K": -30, "600 K": -172, "1000 K": -420}, "vibrational_entropy_J_per_K_mol_atoms": {"50 K": 3.4, "100 K": 12.3, "200 K": 26.5, "298 K": 35.9, "600 K": 52.9, "1000 K": 65.6}, "isochoric_heat_capacity_J_per_K_mol_atoms": {"50 K": 8.0, "100 K": 17.5, "200 K": 22.7, "298 K": 23.9, "600 K": 24.7, "1000 K": 24.8}, "isochoric_specific_heat_at_298_K_J_per_g_K": 0.352, "mean_on_site_force_constant_N_per_m": {"Ni": 81, "Mn": 70, "Se": 106}, "rms_displacement_along_one_axis_at_298_K_Å": {"Ni": 0.095, "Mn": 0.104, "Se": 0.087}, "rms_displacement_along_one_axis_at_0_K_Å": {"Ni": 0.047, "Mn": 0.05, "Se": 0.041}, "rms_displacement_by_axis_at_298_K_Å": {"Ni": {"c": 0.099, "perpendicular to c": 0.093}, "Mn": {"c": 0.097, "perpendicular to c": 0.107}, "Se": {"c": 0.091, "perpendicular to c": 0.085}}}, "ground_state": {"method": "r²SCAN", "program": "dft", "energy_above_hull_meV_per_atom": 12, "magnetic_order": "ferrimagnetic"}, "notes_on_the_results": {"notes": ["The zone's boundary is listed only where a wave doubles the cell. The softest mode there has 52% of its kinetic energy on Se and 48% on Ni, and moves the atoms mostly perpendicular to c. Ni moves furthest.", "The spectrum has no gap wider than 6 cm⁻¹."]}, "run_times": {"this_property": ["r²SCAN single point, 19 runs (spin-polarised): from 27 s (4 atoms, 864 k-points) to 74 s (8 atoms, 432 k-points) on 16 vCPUs (AMD EPYC), summing to 14 min.", "PBEsol+U single point, 3 runs (4 atoms, spin-polarised): from 6 s (144 k-points) to 11 s (700 k-points) on 4 vCPUs (AMD EPYC), summing to 27 s.", "PBEsol+U relaxation (4 atoms, 288 k-points, spin-polarised, 5 steps): 10 s on 4 vCPUs (AMD EPYC).", "PBEsol+U single point with band energies, 5 runs (4 atoms, 700 k-points, spin-polarised): from 8 s (bands at 15 k-points) to 12 s (bands at 58 k-points) on 4 vCPUs (AMD EPYC), summing to 50 s.", "PBEsol+U DFPT permittivity and Born charges with their ground state (4 atoms, 450 k-points, 1,176-point k-mesh for the density and further k-points of its own for the field's response, spin-polarised): 31 s on 16 vCPUs (AMD EPYC).", "phonopy, phonon spectrum and thermal properties from given force constants (4 atoms): 2 s on 4 vCPUs (AMD EPYC).", "phonopy, phonon density of states from given force constants (4 atoms): 2 s on 4 vCPUs (AMD EPYC).", "phonopy, phonon dispersion from given force constants (4 atoms): 2 s on 4 vCPUs (AMD EPYC).", "Together these used 4.0 vCPU-hours."]}}